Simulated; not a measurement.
{"series": "Ions by the loss of OH from MH(OH), in the gas", "what_changes": "the central atom, M", "about": "These values are gathered from the members' own records, and the series may have further members that aren't given here. A pair of members is compared in the methods that have both. The methods disagree on it if two put it in opposite orders, each by more than any stated margin, and it's otherwise too close to tell if one is within that margin. Signs are counted likewise. A percentage is null where the mean size is within the margin. Agreement between methods doesn't show that they're right.", "quantities": [{"quantity": "the threshold at 0 K of dissociative attachment, with the electron on what is lost, in eV", "methods_and_checks": ["A threshold is the least energy that an electron has to bring for the parts at rest, with no barrier or resonance calculated, and a negative one means that the step gives out energy. Single points in PySCF, in a triple-zeta basis with diffuse functions (quadruple zeta for CCSD(T)), on ωB97X-D3(BJ) structures, with a shared spin–orbit shift and, unless the value is vertical, zero-point energy. A member may never have been made. Each ion has the lowest form that any start reached. Other isomers weren't searched for, and may lie lower. Thresholds of attachment aren't checked against measurements."], "members": [{"member": "e⁻ + MgH(OH) → MgH + OH⁻", "ωB97M-V": 3.07, "PBE0-D3(BJ)": 2.9, "r²SCAN-D4": 2.93, "B2GP-PLYP-D3(BJ)": 2.99, "CCSD(T)": 3.04}, {"member": "e⁻ + ZnH(OH) → ZnH + OH⁻", "ωB97M-V": 2.64, "PBE0-D3(BJ)": 2.6, "r²SCAN-D4": 2.63, "B2GP-PLYP-D3(BJ)": 2.62, "CCSD(T)": 2.71}, {"member": "e⁻ + BH(OH) → BH + OH⁻", "ωB97M-V": 3.82, "PBE0-D3(BJ)": 4.25, "r²SCAN-D4": 4.36, "B2GP-PLYP-D3(BJ)": 3.93, "CCSD(T)": 3.66}, {"member": "e⁻ + AlH(OH) → AlH + OH⁻", "ωB97M-V": 2.16, "PBE0-D3(BJ)": 2.45, "r²SCAN-D4": 2.64, "B2GP-PLYP-D3(BJ)": 2.33, "CCSD(T)": 2.24}, {"member": "e⁻ + GaH(OH) → GaH + OH⁻", "ωB97M-V": 1.14, "PBE0-D3(BJ)": 1.33, "r²SCAN-D4": 1.48, "B2GP-PLYP-D3(BJ)": 1.23, "CCSD(T)": 1.14}, {"member": "e⁻ + InH(OH) → InH + OH⁻", "ωB97M-V": 0.71, "PBE0-D3(BJ)": 0.82, "r²SCAN-D4": 0.95, "B2GP-PLYP-D3(BJ)": 0.66, "CCSD(T)": 0.62}, {"member": "e⁻ + SiH(OH) → SiH + OH⁻", "ωB97M-V": 3.47, "PBE0-D3(BJ)": 3.37, "r²SCAN-D4": 3.37, "B2GP-PLYP-D3(BJ)": 3.34, "CCSD(T)": 3.35}, {"member": "e⁻ + GeH(OH) → GeH + OH⁻", "ωB97M-V": 2.54, "PBE0-D3(BJ)": 2.58, "r²SCAN-D4": 2.6, "B2GP-PLYP-D3(BJ)": 2.54, "CCSD(T)": 2.52}, {"member": "e⁻ + PH(OH) → PH + OH⁻", "ωB97M-V": 2.16, "PBE0-D3(BJ)": 2.16, "r²SCAN-D4": 2.11, "B2GP-PLYP-D3(BJ)": 2.01, "CCSD(T)": 1.96}, {"member": "e⁻ + AsH(OH) → AsH + OH⁻", "ωB97M-V": 1.56, "PBE0-D3(BJ)": 1.64, "r²SCAN-D4": 1.62, "B2GP-PLYP-D3(BJ)": 1.51, "CCSD(T)": 1.45}], "agreement": {"margin": 0.05, "all methods": {"on_each_member's_sign": {"agree": 10, "disagree": 0}, "on_each_pair's_order": {"agree": 41, "disagree": 0, "too_close_to_tell": 4}}, "PBE0-D3(BJ) against ωB97M-V": {"on_each_member's_sign": {"agree": 10, "disagree": 0}, "on_each_pair's_order": {"agree": 43, "disagree": 0, "too_close_to_tell": 2}, "mean_difference": 0.083, "mean_absolute_difference_as_percent_of_the_mean_size": 6.2, "mean_absolute_difference_in_changes_between_members_as_percent_of_their_mean_size": 18.0}, "r²SCAN-D4 against ωB97M-V": {"on_each_member's_sign": {"agree": 10, "disagree": 0}, "on_each_pair's_order": {"agree": 41, "disagree": 0, "too_close_to_tell": 4}, "mean_difference": 0.142, "mean_absolute_difference_as_percent_of_the_mean_size": 8.7, "mean_absolute_difference_in_changes_between_members_as_percent_of_their_mean_size": 24.0}, "B2GP-PLYP-D3(BJ) against ωB97M-V": {"on_each_member's_sign": {"agree": 10, "disagree": 0}, "on_each_pair's_order": {"agree": 44, "disagree": 0, "too_close_to_tell": 1}, "mean_difference": -0.011, "mean_absolute_difference_as_percent_of_the_mean_size": 3.7, "mean_absolute_difference_in_changes_between_members_as_percent_of_their_mean_size": 10.4}, "CCSD(T) against ωB97M-V": {"on_each_member's_sign": {"agree": 10, "disagree": 0}, "on_each_pair's_order": {"agree": 44, "disagree": 0, "too_close_to_tell": 1}, "mean_difference": -0.058, "mean_absolute_difference_as_percent_of_the_mean_size": 3.8, "mean_absolute_difference_in_changes_between_members_as_percent_of_their_mean_size": 9.4}}}, {"quantity": "the threshold at 0 K of dissociative ionisation, in eV", "methods_and_checks": ["A threshold is the least energy that an electron has to bring for the parts at rest, with no barrier or resonance calculated, and a negative one means that the step gives out energy. Single points in PySCF, in a triple-zeta basis with diffuse functions (quadruple zeta for CCSD(T)), on ωB97X-D3(BJ) structures, with a shared spin–orbit shift and, unless the value is vertical, zero-point energy. A member may never have been made. Each ion has the lowest form that any start reached. Other isomers weren't searched for, and may lie lower. The check that follows covers only the members that are marked as within it. On 16 measured thresholds of dissociative ionisation (of halomethanes, three hydrides and three carbonyls), ωB97M-V is off by a mean of 0.25 eV (2.1%), which passes the limit of 3% that was set beforehand, as do its trends."], "members": [{"member": "e⁻ + MgH(OH) → MgH⁺ + OH + 2 e⁻", "ωB97M-V": 11.63, "PBE0-D3(BJ)": 11.55, "r²SCAN-D4": 11.64, "B2GP-PLYP-D3(BJ)": 11.7, "CCSD(T)": 11.74}, {"member": "e⁻ + ZnH(OH) → ZnH⁺ + OH + 2 e⁻", "ωB97M-V": 12.16, "PBE0-D3(BJ)": 12.11, "r²SCAN-D4": 12.35, "B2GP-PLYP-D3(BJ)": 12.22, "CCSD(T)": 12.3}, {"member": "e⁻ + BH(OH) → BH⁺ + OH + 2 e⁻", "ωB97M-V": 15.27, "PBE0-D3(BJ)": 15.35, "r²SCAN-D4": 15.33, "B2GP-PLYP-D3(BJ)": 15.18, "CCSD(T)": 15.23}, {"member": "e⁻ + AlH(OH) → AlH⁺ + OH + 2 e⁻", "ωB97M-V": 12.07, "PBE0-D3(BJ)": 12.16, "r²SCAN-D4": 12.27, "B2GP-PLYP-D3(BJ)": 12.17, "CCSD(T)": 12.3}, {"member": "e⁻ + GaH(OH) → GaH⁺ + OH + 2 e⁻", "ωB97M-V": 11.3, "PBE0-D3(BJ)": 11.27, "r²SCAN-D4": 11.44, "B2GP-PLYP-D3(BJ)": 11.33, "CCSD(T)": 11.41}, {"member": "e⁻ + InH(OH) → InH⁺ + OH + 2 e⁻", "ωB97M-V": 10.43, "PBE0-D3(BJ)": 10.32, "r²SCAN-D4": 10.45, "B2GP-PLYP-D3(BJ)": 10.35, "CCSD(T)": 10.43}, {"member": "e⁻ + SiH(OH) → SiH⁺ + OH + 2 e⁻", "ωB97M-V": 12.9, "PBE0-D3(BJ)": 13.03, "r²SCAN-D4": 13.18, "B2GP-PLYP-D3(BJ)": 12.94, "CCSD(T)": 13.04}, {"member": "e⁻ + GeH(OH) → GeH⁺ + OH + 2 e⁻", "ωB97M-V": 11.93, "PBE0-D3(BJ)": 12.0, "r²SCAN-D4": 12.21, "B2GP-PLYP-D3(BJ)": 12.01, "CCSD(T)": 12.07}, {"member": "e⁻ + PH(OH) → PH⁺ + OH + 2 e⁻", "ωB97M-V": 13.83, "PBE0-D3(BJ)": 13.99, "r²SCAN-D4": 14.11, "B2GP-PLYP-D3(BJ)": 13.8, "CCSD(T)": 13.87}, {"member": "e⁻ + AsH(OH) → AsH⁺ + OH + 2 e⁻", "ωB97M-V": 12.7, "PBE0-D3(BJ)": 12.84, "r²SCAN-D4": 13.02, "B2GP-PLYP-D3(BJ)": 12.73, "CCSD(T)": 12.78}], "agreement": {"margin": 0.05, "all methods": {"on_each_member's_sign": {"agree": 10, "disagree": 0}, "on_each_pair's_order": {"agree": 44, "disagree": 0, "too_close_to_tell": 1}}, "PBE0-D3(BJ) against ωB97M-V": {"on_each_member's_sign": {"agree": 10, "disagree": 0}, "on_each_pair's_order": {"agree": 44, "disagree": 0, "too_close_to_tell": 1}, "mean_difference": 0.04, "mean_absolute_difference_as_percent_of_the_mean_size": 0.8, "mean_absolute_difference_in_changes_between_members_as_percent_of_their_mean_size": 7.5}, "r²SCAN-D4 against ωB97M-V": {"on_each_member's_sign": {"agree": 10, "disagree": 0}, "on_each_pair's_order": {"agree": 45, "disagree": 0}, "mean_difference": 0.178, "mean_absolute_difference_as_percent_of_the_mean_size": 1.4, "mean_absolute_difference_in_changes_between_members_as_percent_of_their_mean_size": 8.8}, "B2GP-PLYP-D3(BJ) against ωB97M-V": {"on_each_member's_sign": {"agree": 10, "disagree": 0}, "on_each_pair's_order": {"agree": 44, "disagree": 0, "too_close_to_tell": 1}, "mean_difference": 0.021, "mean_absolute_difference_as_percent_of_the_mean_size": 0.5, "mean_absolute_difference_in_changes_between_members_as_percent_of_their_mean_size": 4.9}, "CCSD(T) against ωB97M-V": {"on_each_member's_sign": {"agree": 10, "disagree": 0}, "on_each_pair's_order": {"agree": 44, "disagree": 0, "too_close_to_tell": 1}, "mean_difference": 0.095, "mean_absolute_difference_as_percent_of_the_mean_size": 0.8, "mean_absolute_difference_in_changes_between_members_as_percent_of_their_mean_size": 5.8}}}, {"quantity": "the threshold at 0 K of dissociative attachment, with the electron on what remains, in eV", "methods_and_checks": ["A threshold is the least energy that an electron has to bring for the parts at rest, with no barrier or resonance calculated, and a negative one means that the step gives out energy. Single points in PySCF, in a triple-zeta basis with diffuse functions (quadruple zeta for CCSD(T)), on ωB97X-D3(BJ) structures, with a shared spin–orbit shift and, unless the value is vertical, zero-point energy. A member may never have been made. Each ion has the lowest form that any start reached. Other isomers weren't searched for, and may lie lower. Thresholds of attachment aren't checked against measurements."], "members": [{"member": "e⁻ + MgH(OH) → MgH⁻ + OH", "ωB97M-V": 3.94, "PBE0-D3(BJ)": 3.7, "r²SCAN-D4": 3.83, "B2GP-PLYP-D3(BJ)": 4.02, "CCSD(T)": 3.96}, {"member": "e⁻ + ZnH(OH) → ZnH⁻ + OH", "ωB97M-V": 3.52, "PBE0-D3(BJ)": 3.42, "r²SCAN-D4": 3.5, "B2GP-PLYP-D3(BJ)": 3.63, "CCSD(T)": 3.64}, {"member": "e⁻ + BH(OH) → BH⁻ + OH", "ωB97M-V": 5.39, "PBE0-D3(BJ)": 5.44, "r²SCAN-D4": 5.45, "B2GP-PLYP-D3(BJ)": 5.52, "CCSD(T)": 5.34}, {"member": "e⁻ + AlH(OH) → AlH⁻ + OH", "ωB97M-V": 3.81, "PBE0-D3(BJ)": 3.7, "r²SCAN-D4": 3.83, "B2GP-PLYP-D3(BJ)": 3.95, "CCSD(T)": 3.81}, {"member": "e⁻ + GaH(OH) → GaH⁻ + OH", "ωB97M-V": 2.8, "PBE0-D3(BJ)": 2.71, "r²SCAN-D4": 2.79, "B2GP-PLYP-D3(BJ)": 2.91, "CCSD(T)": 2.81}, {"member": "e⁻ + InH(OH) → InH⁻ + OH", "ωB97M-V": 2.15, "PBE0-D3(BJ)": 2.02, "r²SCAN-D4": 2.11, "B2GP-PLYP-D3(BJ)": 2.16, "CCSD(T)": 2.11}, {"member": "e⁻ + SiH(OH) → SiH⁻ + OH", "ωB97M-V": 4.04, "PBE0-D3(BJ)": 3.61, "r²SCAN-D4": 3.52, "B2GP-PLYP-D3(BJ)": 3.93, "CCSD(T)": 3.88}, {"member": "e⁻ + GeH(OH) → GeH⁻ + OH", "ωB97M-V": 3.19, "PBE0-D3(BJ)": 2.94, "r²SCAN-D4": 2.87, "B2GP-PLYP-D3(BJ)": 3.2, "CCSD(T)": 3.14}, {"member": "e⁻ + PH(OH) → PH⁻ + OH", "ωB97M-V": 2.84, "PBE0-D3(BJ)": 2.78, "r²SCAN-D4": 2.74, "B2GP-PLYP-D3(BJ)": 2.84, "CCSD(T)": 2.77}, {"member": "e⁻ + AsH(OH) → AsH⁻ + OH", "ωB97M-V": 2.22, "PBE0-D3(BJ)": 2.19, "r²SCAN-D4": 2.18, "B2GP-PLYP-D3(BJ)": 2.27, "CCSD(T)": 2.21}], "agreement": {"margin": 0.05, "all methods": {"on_each_member's_sign": {"agree": 10, "disagree": 0}, "on_each_pair's_order": {"agree": 40, "disagree": 3, "too_close_to_tell": 2}}, "PBE0-D3(BJ) against ωB97M-V": {"on_each_member's_sign": {"agree": 10, "disagree": 0}, "on_each_pair's_order": {"agree": 41, "disagree": 2, "too_close_to_tell": 2}, "mean_difference": -0.139, "mean_absolute_difference_as_percent_of_the_mean_size": 4.4, "mean_absolute_difference_in_changes_between_members_as_percent_of_their_mean_size": 13.6}, "r²SCAN-D4 against ωB97M-V": {"on_each_member's_sign": {"agree": 10, "disagree": 0}, "on_each_pair's_order": {"agree": 40, "disagree": 2, "too_close_to_tell": 3}, "mean_difference": -0.108, "mean_absolute_difference_as_percent_of_the_mean_size": 3.7, "mean_absolute_difference_in_changes_between_members_as_percent_of_their_mean_size": 16.4}, "B2GP-PLYP-D3(BJ) against ωB97M-V": {"on_each_member's_sign": {"agree": 10, "disagree": 0}, "on_each_pair's_order": {"agree": 42, "disagree": 1, "too_close_to_tell": 2}, "mean_difference": 0.053, "mean_absolute_difference_as_percent_of_the_mean_size": 2.2, "mean_absolute_difference_in_changes_between_members_as_percent_of_their_mean_size": 7.8}, "CCSD(T) against ωB97M-V": {"on_each_member's_sign": {"agree": 10, "disagree": 0}, "on_each_pair's_order": {"agree": 43, "disagree": 1, "too_close_to_tell": 1}, "mean_difference": -0.023, "mean_absolute_difference_as_percent_of_the_mean_size": 1.6, "mean_absolute_difference_in_changes_between_members_as_percent_of_their_mean_size": 7.1}}}]}